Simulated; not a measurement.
{"formula": "La4N2S3", "space_group": "C2/m", "property": "Seebeck coefficient against doping and temperature", "of": {"carriers": "electrons"}, "method": {"name": "Boltzmann equation at a constant relaxation time, on HSE06's bands with spin–orbit coupling, as our own script fitted them to its levels and r²SCAN's", "program": "The DFT code and BoltzTraP2 26.3.1", "known_error": "In our only tests with gaps over 1 eV in r²SCAN, on three oxides and TiCoSb, whose gaps reach 2.2 eV, it fell short of all 14 measured coefficients, typically by a third. Our checks add no k-points between the lines that a note describes, so a value can occasionally be off by several times what they show, above all where many bands cross near an edge, as in a supercell."}, "notes": ["Each mass is that of one parabolic band with as many electrons and the same conductivity or Seebeck coefficient.", "While one sign of carrier conducts, the coefficient depends on how the relaxation time changes with energy, and not on its length. The second set of values has scattering in proportion to the density of states, which in doped crystals missed measurements by more, nearly always falling short, and sometimes had the wrong sign.", "The highest power factor is sought among the dopings of 10¹⁷ to 10²¹ per cm³ that give the coefficient the carriers' own sign, and leave the Fermi level within 0.5 eV of the gap.", "Doping only moves the Fermi level in the static crystal's bands, which is crude at 10²¹ per cm³. Phonon drag and polarons are left out, and whether the crystal can be so doped or so heated isn't calculated.", "The remaining notes are on the crystal's structure and ground state.", "The gap in r²SCAN+rVV10 is typically 20 to 30% too narrow, by our tests."], "caution": "Some of these results are doubtful; see the notes after them.", "structure": {"cell": {"a": 13.697, "b": 4.08, "c": 10.652, "beta": 131.17}, "sites": [["La", "4i", 0.2555, 0, 0.3609], ["La", "4i", 0.4365, 0, 0.1384], ["N", "4i", 0.349, 0, 0.6434], ["S", "2a", 0, 0, 0], ["S", "4i", 0.1597, 0, 0.7729]], "relaxed_in": "r²SCAN+rVV10", "starting_structure": "a calculated one from the Open Quantum Materials Database"}, "values": {"net_doping_per_cm3": [1e+18, 1e+19, 1e+20, 1e+21], "seebeck_coefficient_microvolt_per_K": {"300 K": [-553, -356, -170, -27], "600 K": [-626, -428, -231, -53], "900 K": [-662, -463, -265, -76]}, "seebeck_coefficient_with_scattering_by_density_of_states_microvolt_per_K": {"300 K": [-504, -310, -147, -24], "600 K": [-607, -410, -220, -45], "900 K": [-650, -451, -256, -64]}, "seebeck_coefficient_by_axis_microvolt_per_K": {"best conducting": {"300 K": [-554, -358, -170, -27], "600 K": [-625, -427, -230, -55], "900 K": [-661, -463, -265, -79]}, "second": {"300 K": [-564, -368, -180, -27], "600 K": [-636, -438, -240, -50], "900 K": [-668, -469, -270, -67]}, "third": {"300 K": [-482, -285, -95, null], "600 K": [-550, -352, -158, null], "900 K": [-600, -402, -209, null]}}, "conductivity_over_relaxation_time_1e18_per_ohm_m_s": {"300 K": [0.028, 0.28, 2.8, 27], "600 K": [0.028, 0.28, 2.8, 26], "900 K": [0.027, 0.27, 2.7, 26]}, "conductivity_over_relaxation_time_by_axis_1e18_per_ohm_m_s": {"best conducting": {"300 K": [0.06, 0.6, 6.0, 56], "600 K": [0.059, 0.59, 5.9, 55], "900 K": [0.058, 0.58, 5.8, 54]}, "second": {"300 K": [0.02, 0.2, 2.1, 24], "600 K": [0.022, 0.22, 2.2, 23], "900 K": [0.022, 0.22, 2.2, 21]}, "third": {"300 K": [0.0046, 0.044, 0.3, null], "600 K": [0.0024, 0.024, 0.2, null], "900 K": [0.0017, 0.017, 0.15, null]}}, "fermi_level_above_the_conduction_band_bottom_eV": {"300 K": [-0.1, -0.04, 0.04, 0.28], "600 K": [-0.25, -0.13, 0.0, 0.27], "900 K": [-0.42, -0.24, -0.05, 0.27]}, "conductivity_mass_in_electron_masses": {"300 K": [1.0, 1.0, 1.0, 1.1], "600 K": [1.0, 1.0, 1.0, 1.1], "900 K": [1.0, 1.0, 1.0, 1.1]}, "seebeck_mass_in_electron_masses": {"300 K": [1.6, 1.6, 1.6, 0.9], "600 K": [1.4, 1.4, 1.3, 0.9], "900 K": [1.2, 1.2, 1.2, 0.88]}, "highest_power_factor_over_relaxation_time_1e10_W_per_m_K2_s": {"300 K": 8.2, "600 K": 17, "900 K": 24}, "doping_at_that_power_factor_per_cm3": {"300 K": 1e+20, "600 K": 2e+20, "900 K": 3e+20}, "seebeck_coefficient_at_that_power_factor_microvolt_per_K": {"300 K": -152, "600 K": -167, "900 K": -170}, "gap_of_these_bands_eV": 2.17}, "ground_state": {"method": "r²SCAN+rVV10", "program": "dft", "energy_above_hull_meV_per_atom": 15, "magnetic_order": "none"}, "notes_on_the_results": {"notes": ["The bands are r²SCAN's, corrected by a fit to HSE06's own levels at 57 k-points. Near the edges the fit misses a point that is left out of it by about 3 meV, on average.", "The bands have a gap of 2.17 eV, against a gap of 1.64 eV in r²SCAN with spin–orbit coupling. HSE06 places f bands only roughly, so these results would be unreliable if the narrow f bands of La lay near a band edge, which this calculation doesn't tell.", "Within 0.3 eV of their bottom, the conduction bands have minima at the zone-boundary point k = (1, 0, −1) (one valley). Here k is in the reciprocal axes of the conventional cell. Valleys with a barrier of under 15 meV between them count as one. Where two bands cross, the interpolation can make the crossing look like a valley.", "The sums count the calculated bands' states within 1.2 eV of the band edges, with BoltzTraP2's limit on the Fermi function's argument (fd._FD_XMAX) set to 60. For the second set, our script finds the mean squared velocity at each energy in bins of 0.005 meV, on up to eight randomly shifted k-meshes.", "BoltzTraP2 interpolated the bands from 740 k-points that symmetry leaves distinct, and misses further points near the edges by about 1 meV. The crystal's lattice planes lie up to 8.0 Å apart, so each k-point near a band edge was put on a line of 12 across the zone, at right angles to those planes. As a check, the sums were repeated with lines of half as many, and with a Fourier series that is smoother from one line to the next, each time with other random shifts. That changes the given tables of Seebeck coefficients and conductivities by 1% or less, with a coefficient's size taken as at least 86 μV/K and at most 500. The values along an axis are null wherever it conducts under 2% as well as the best, since the fit's errors of a few meV can exceed the bands' own dispersion along it.", "The values without an axis are for grains of all orientations side by side. In so low a symmetry the axes are the conductivity's principal ones, which are found anew at each doping and temperature. It can conduct under 5% as well along the third as it does at best, so the coefficient there is of little use.", "The remaining notes are on the crystal's structure and ground state.", "The crystal lies 15 meV per atom above another structure of this formula, one from the Materials Project in space group Pnnm."]}, "run_times": {"this_property": ["r²SCAN single point, 2 runs (9 atoms): 8 s (48 k-points) and 16 s (180 k-points) on 4 vCPUs (AMD EPYC).", "r²SCAN single point with band energies, 2 runs (9 atoms, 48 k-points): 12 s (bands at 23 k-points) and 22 s (bands at 90 k-points) on 4 vCPUs (AMD EPYC).", "r²SCAN+SOC single point with band energies, 6 runs (9 atoms, 48 k-points): from 7 s (bands at 12 k-points) to 40 s (bands at 154 k-points) on 16 vCPUs, summing to 1.7 min.", "Gaussian-process model of a hybrid's correction to the bands, 3 runs: 1 s each on 4 vCPUs (Intel Xeon), summing to 3 s.", "HSE06+SOC single point with band energies, 2 runs (9 atoms, 24 k-points, light settings): 48 s (bands at 20 k-points) and 64 s (bands at 25 k-points) on 16 vCPUs (AMD EPYC).", "r²SCAN+SOC single point with band energies, 3 runs (9 atoms, 48 k-points): from 72 s (bands at 149 k-points) to 4.1 min (bands at 150 k-points) on 16 vCPUs (Intel Xeon), summing to 6.7 min.", "BoltzTraP2, band interpolation and Boltzmann transport, 3 runs (9 atoms, 8 bands): from 10 s (469 irreducible k-points) to 20 s (740 irreducible k-points) on 4 vCPUs (AMD EPYC), summing to 40 s.", "BoltzTraP2, band interpolation and search for valleys (9 atoms, 8 bands, 297 irreducible k-points): 5 s on 4 vCPUs (AMD EPYC).", "Together these used 2.9 vCPU-hours."]}}